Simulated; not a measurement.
{"formula": "Bi6Zn3Fe4O24", "space_group": "P-1", "property": "orbital make-up of the electronic states", "method": {"name": "r²SCAN+U (U = 2.5 eV on Fe), with Löwdin's projections of the states", "program": "our DFT code", "known_error": "In our tests on eleven compounds of Cr to Ni, VASP's U, which acts on other orbitals than our DFT code's, gave the d states 1 to 9 points more of the valence edge, in one made the lowest empty state another band's, and moved the d states' centre up by up to 0.4 eV and the anion's p down by up to 0.6 in the five where those were compared, while another choice of orbitals often changes a share by 10 to 60% of itself."}, "notes": ["Our DFT code projects the states on free atoms' orbitals, made orthogonal by Löwdin's method, and our own script averages over energy, so counts and shares are approximate.", "A shell's centre is the mean energy of the middle 80% of its filled states, over all its element's atoms, and its marks are the means around their 10% and 90% points. Its count includes its share of the bonds, so a formally empty shell has one too.", "What a shell has below the lowest energy that is counted, as in the 2s bands of N, O and F, is left out, so its count can be short.", "In our tests against measurement (in arXiv:1505.05245 and arXiv:2007.11150), r²SCAN put the d states of Zn and Cd 1.6 to 3.2 eV too high.", "Energies are from the valence-band top, and states are counted down to −12 eV, or −17 for Bi 6s and Zn 3d. A shell may have gaps between its marks, so its centre is a mean and needn't be a level. Weight in a distant band can pull a mark far out, and the centre too.", "The U lowers the filled states of the shell that it acts on and raises the empty ones, so these figures depend on its size.", "The shares of the highest filled and the lowest empty state are means over any states that are degenerate with them. Those within 0.3 eV can differ, since a flatter band nearby can outweigh that state.", "The rest of the states lies in shells that aren't named, such as most elements' outer s, or in no orbital, as between the atoms. Most metals' empty p shells aren't projected on, so their neighbours' counts and shares take in part of that weight.", "These states are calculated without spin–orbit coupling, which would split Bi 6p.", "The remaining notes are on the crystal's structure and ground state.", "In our tests on oxides, the gap in r²SCAN with a U missed measured ones by 0.5 eV on average, and was about as often too wide as too narrow.", "r²SCAN+U can choose the wrong magnetic order, or give one to a crystal that really has none."], "caution": "The crystal's structure or ground state is in some doubt; see the notes after the results.", "structure": {"cell": {"a": 6.521, "b": 7.802, "c": 11.191, "alpha": 104.64, "beta": 97.68, "gamma": 109.6}, "sites": [["Bi", "2i", 0.1026, 0.9054, 0.6058], ["Bi", "2i", 0.3636, 0.3313, 0.2298], ["Bi", "2i", 0.3697, 0.8113, 0.1917], ["Zn", "1a", 0, 0, 0], ["Zn", "2i", 0.0293, 0.4858, 0.7006], ["Fe", "2i", 0.2623, 0.3707, 0.9087], ["Fe", "2i", 0.4737, 0.7728, 0.4841], ["O", "2i", 0.0352, 0.6718, 0.1764], ["O", "2i", 0.0413, 0.2823, 0.2935], ["O", "2i", 0.1383, 0.7036, 0.464], ["O", "2i", 0.158, 0.2658, 0.0479], ["O", "2i", 0.198, 0.1134, 0.4989], ["O", "2i", 0.2565, 0.1118, 0.786], ["O", "2i", 0.2933, 0.0261, 0.1357], ["O", "2i", 0.3242, 0.5363, 0.7987], ["O", "2i", 0.3729, 0.6154, 0.302], ["O", "2i", 0.4219, 0.6213, 0.0472], ["O", "2i", 0.4709, 0.6382, 0.5972], ["O", "2i", 0.4824, 0.0085, 0.6176]], "relaxed_in": "r²SCAN+U (U = 2.5 eV on Fe)", "starting_structure": "a calculated one from the Materials Project"}, "values": {"filled_shells": {"Bi 6s": {"electrons_per_atom": 1.0, "centre_eV": -9.29, "lower_mark_eV": -10.2, "upper_mark_eV": -5.9}, "Bi 6p": {"electrons_per_atom": 1.1, "centre_eV": -4.35, "lower_mark_eV": -6.2, "upper_mark_eV": -2.1}, "Zn 3d": {"electrons_per_atom": 9.9, "centre_eV": -4.7, "lower_mark_eV": -5.6, "upper_mark_eV": -2.6}, "Fe 3d": {"electrons_per_atom": 5.6, "centre_eV": -5.51, "lower_mark_eV": -6.7, "upper_mark_eV": -1.6}, "O 2p": {"electrons_per_atom": 5.0, "centre_eV": -2.57, "lower_mark_eV": -5.9, "upper_mark_eV": -0.7}}, "shares_within_0.3_eV_of_the_valence_band_top_percent": {"O 2p": 79, "Fe 3d": 14, "Zn 3d": 2, "Bi 6p": 1, "Bi 6s": 1, "the rest": 3}, "shares_within_0.3_eV_of_the_conduction_band_bottom_percent": {"O 2p": 53, "Bi 6s": 21, "Fe 3d": 2, "Zn 3d": 1, "Bi 6p": 1, "the rest": 20}, "shares_of_the_highest_filled_state_percent": {"O 2p": 80, "Fe 3d": 13, "Zn 3d": 3, "Bi 6p": 1, "the rest": 3}, "shares_of_the_lowest_empty_state_percent": {"O 2p": 51, "Bi 6s": 21, "Zn 3d": 2, "Fe 3d": 1, "Bi 6p": 1, "the rest": 24}}, "ground_state": {"method": "r²SCAN+U", "program": "our DFT code", "energy_above_hull_meV_per_atom": 135, "magnetic_order": "antiferromagnetic"}, "notes_on_the_results": {"notes": ["The remaining notes are on the crystal's structure and ground state.", "The electrons with a U may settle in several states, and this is the lowest that a search found in this cell.", "The ground state's band edges weren't searched for again with spin–orbit coupling, so its gap with that may be too wide."]}, "run_times": {"this_property": ["Our DFT code, r²SCAN+U single point with density of states (37 atoms, 75 k-points, 480-point k-mesh for the density of states, spin-polarised): 16 min on 16 vCPUs (AMD EPYC)."]}}